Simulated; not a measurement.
{"formula": "Ba2UNpO6", "space_group": "P-1", "property": "magnetic ground state among collinear orders", "method": {"name": "r²SCAN+U (U = 1 eV on uranium)", "program": "dft", "known_error": "On oxides and halides of Ce and uranium we have tested it on only two measured magnets, which are too few to give its error."}, "notes": ["The moments are spins alone, and a site's is that within a sphere whose radius is about 0.4 of its atom's shortest bond.", "The values with spin–orbit coupling rest on a further run, with no atom moved and the spins started along c. All the others leave it out. A small change in an actinide's spin doesn't show that the coupling matters little.", "The crystal's structure is within 0.1 Å of space group C2/m.", "A partly filled 5f shell has several states in r²SCAN, and a calculation can end in one that is up to 0.1 eV per atom above the lowest, with another gap and another ranking of the magnetic orders.", "The moments on uranium and neptunium are the spins alone, without the orbital moment, which opposes the spin and is usually as large or larger. The real moments on uranium and neptunium, and their order, may be quite different, or they may vanish.", "r²SCAN puts the filled 5f levels of neptunium too high and the empty ones too low, so the real gap may be much wider than r²SCAN's, as it was by 1.5 to 2 eV in our tests of three dioxides.", "With spin–orbit coupling a gap in r²SCAN+U is usually too narrow, so it needn't be nearer the real one than the gap without."], "caution": "Some of these results are doubtful; see the notes after them.", "values": {"magnetic_order": "ferromagnetic", "kind_of_order_is_decided_in_this_method": false, "net_moment_μB_per_formula_unit": 5.0, "magnetisation_T": 0.34, "site_moments_μB": {"U": 1.66, "Np": 2.61}, "with_spin_orbit": {"sizes_of_spin_moments_μB": {"U": 1.56, "Np": 2.47}, "net_spin_moment_μB_per_formula_unit": 4.77}, "without_it_on_the_same_k_points": {"sizes_of_spin_moments_μB": {"U": 1.66, "Np": 2.61}, "net_spin_moment_μB_per_formula_unit": 5.0}, "list_of_orders": [{"order": "parallel spins", "energy_meV_per_magnetic_atom": 0}, {"order": "spins opposed in none of the Np–U pairs at 4.39 Å, half at 4.43 Å and half of the U–U pairs at 6.22 Å", "energy_meV_per_magnetic_atom": 0.2}, {"order": "spins opposed in half of the Np–U pairs at 4.39 Å, half at 4.43 Å and half of the U–U pairs at 6.22 Å", "energy_meV_per_magnetic_atom": 2.6}, {"order": "Np opposed to U (spins opposed in all of the Np–U pairs at 4.39 Å, all at 4.43 Å and none of the U–U pairs at 6.22 Å)", "energy_meV_per_magnetic_atom": 5.2}]}, "structure": {"cell": {"a": 6.216, "b": 6.222, "c": 6.242, "alpha": 60.24, "beta": 60.25, "gamma": 60.61}, "sites": [["Ba", "2i", 0.259, 0.24, 0.2533], ["U", "1a", 0, 0, 0], ["Np", "1h", 0.5, 0.5, 0.5], ["O", "2i", 0.1681, 0.3349, 0.7417], ["O", "2i", 0.29, 0.8013, 0.6984], ["O", "2i", 0.3021, 0.7922, 0.1989]], "relaxed_in": "r²SCAN+U (U = 1 eV on uranium)", "starting_structure": "a calculated one from the Alexandria database"}, "ground_state": {"method": "r²SCAN+U", "program": "dft", "energy_above_hull_meV_per_atom": 0}, "notes_on_the_results": {"notes": ["By their coarse meshes of k-points, the list's energies can be several meV off.", "The crystal's relaxation moved far from the starting structure.", "The crystal's relaxation began in space group I4/m with 10 atoms in the primitive cell, and didn't keep that symmetry.", "The magnetic order is undecided, since the lowest states are too close to rank with confidence. One of them has opposed spins and no net moment, and the values are for another. The pairs that O bridges at over 140° are Np–O–U at 4.39 Å (153°) and 4.43 Å (159°).", "This is the lowest state found from 13 collinear starts. The list's distances and energies, per U or Np atom, are from rougher runs with fewer k-points, on the structure relaxed from parallel spins. With the full k-points, and relaxed only where that promised a gain, the best other state lies 0.4 meV per U or Np atom higher. The gap depends on the order: in r²SCAN+U and on the same k-points, another state, with opposed spins and no net moment, has a gap that is 0.28 eV wider. In the rougher runs, an opposed order at +3.0 meV per U or Np atom has a gap in r²SCAN+U that is 0.44 eV wider than parallel spins'. The list leaves out further states, from +2.6 up.", "The electrons with a U may settle in several states, and this is the lowest that a search found in this cell. The orbitals with a U have less symmetry than the starting structure, and the atoms were free to follow. An order of f orbitals can distort a crystal far more here than it really does."]}}